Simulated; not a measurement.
{"material": "Im-3m Ta(111) on P6₃/mmc Ti₂AlC(0001)", "family": "joints between two conductors", "design": {"substrate": "Ti2AlC", "film": "Ta", "fit": 1}, "method": "One abrupt interface between two stoichiometric slabs in vacuum, at 0 K, with the film strained to the substrate. Indices are on the axes of each space group's standard setting. Each crystal was relaxed beforehand in r²SCAN+rVV10 in VASP. The learned potential PET-MAD ranked its faces and endings, and with D3 chose the arrangement, and but for magnetic metals and some other magnets set the film's thinning and inner displacements and each slab's far face, which DFT holds as they are. r²SCAN+rVV10 in our DFT code (PAW, 480 eV, dipole correction) relaxed up to 6 Å on each side of the interface, and the same atoms of each slab alone, for up to three pairs of endings. The values are those of the pair with the highest work of separation less the cost of its two cuts, which is the potential's less what the bare slabs gain in DFT.", "check_against_measurements": {"summary": "The works were compared with published values for 30 pairs. The 6 pairs of solid elements, whose values rest on estimated surface energies, were 0.27 J/m² off (root mean square), but the 24 of a metal on a carbide, nitride or boride, mostly measured as liquid drops and then raised by 28% (the median by which the solid metals' calculated surface energies exceed their liquids' measured surface tensions), were 1.3 J/m² too high on average, and their differences hardly beat predicting none (1.15 against 1.26 J/m²). The work functions of 41 faces, nearly all of elements, were 0.31 eV off, and 0.11 eV too low on average. Works between other compounds, and the distance, are unchecked. About a fifth of the library was added after this comparison: most of its magnets, ordered alloys and semimetals, every crystal of over 24 atoms, and those with Pr, Nd or a noble gas.", "properties": {"work of separation": {"bar": "missed, with an error in a change of 1.18 J/m², against a bar of 0.45 and 1.44 for predicting no change", "least_change_taken_as_resolved": "1.45 J/m²"}, "contact potential": {"bar": "missed, with an error in a change of 0.41 eV, against a bar of 0.30 and 0.82 for predicting no change", "least_change_taken_as_resolved": "0.45 eV"}}}, "warnings": ["Nothing tests how far the two crystals would react in time, or whether this interface could be grown. Other faces, endings or oxygen contents can give very different values."], "substrate": {"formula": "Ti2AlC", "space_group": "P6_3/mmc", "lattice_lengths_A": [3.052, 3.052, 13.682], "face": "(0001)", "cells_in_the_ending": 1, "outer_planes_before_relaxing": "Ti, C at 1.1 Å, Ti at 2.3 Å", "on_the_relaxed_bare_face": "each element's outermost atom lies at a depth of 0.0 Å for Ti, 1.1 Å for C and 4.6 Å for Al", "bare_work_function_eV": 4.82}, "film": {"formula": "Ta", "space_group": "Im-3m", "lattice_lengths_A": [3.294, 3.294, 3.294], "face": "(111)", "cells_in_the_ending": 1, "outer_planes_before_relaxing": "Ta, Ta at 1.0 Å, Ta at 1.9 Å, Ta at 2.9 Å", "note": "The lattice lengths are the unstrained crystal's, and the bare levels the strained film's.", "bare_work_function_eV": 3.94}, "fit": "3 cells of Ta(111) on 7 of Ti₂AlC(0001), with [11-2] along [5-4-10], in 56.5 Å² and 95 atoms; the film is strained by +0.1% and +0.1% in the plane and +0.0% along its normal", "values": {"work_of_separation_J_per_m2": 4.09, "shortest_distance_across_A": 2.6, "contact_potential_eV": -0.88}, "standard_errors": {}, "definitions": {"work_of_separation_J_per_m2": "The energy to part the interface into two relaxed slabs, with the film still strained.", "shortest_distance_across_A": "The shortest distance between an atom of the substrate and one of the film.", "contact_potential_eV": "The film's work function less the substrate's, on the bare faces that join."}, "search": ["the learned potential PET-MAD, with D3's dispersion, relaxed 32 placings of 2 pairs of endings, and has a work of separation of 4.51 J/m² for this one", "Ti₂AlC ends, before relaxing and in one cell of its face, in Ti, C at 1.1 Å, Ti at 2.3 Å"], "other_endings": ["in the same DFT with Ti₂AlC ending in Al, Ti at 2.3 Å, which ranks 0.47 J/m² behind: contact potential −0.34 eV and work of separation 3.65 J/m², with a bare work function of 4.28 eV for Ti₂AlC and Ta–Al nearest across (its joined cell's furthest atom, of Al, moved 1.15 Å)"], "bonding": "shortest distance across 2.60 Å (Ta–Ti, the film's atom first); contacts within 1.17 times their covalent radii and 0.7 Å of both atoms' shortest: Ta–Ti 28.3 per nm² at 2.60–3.62 Å", "structure": {"cell_A": [[-1.526, 7.929, 0.0], [-6.104, -5.286, 0.0], [0.0, 0.0, 38.4]], "symbols": "Al Ti C Ti Al Ti C Ti Al Ti C Ti Al Ti C Ti Al Ti C Ti Al Ti C Ti Al Ti C Ti Al Ti C Ti Al Ti C Ti Al Ti C Ti Al Ti C Ti Al Ti C Ti Al Ti C Ti Al Ti C Ti Ta Ta Ta Ta Ta Ta Ta Ta Ta Ta Ta Ta Ta Ta Ta Ta Ta Ta Ta Ta Ta Ta Ta Ta Ta Ta Ta Ta Ta Ta Ta Ta Ta Ta Ta Ta Ta Ta Ta", "substrate_atoms": 56, "positions_from_the_learned_potential_A": [[-4.57, -0.88, 7.06], [-3.05, -1.76, 9.29], [-4.58, -2.64, 10.45], [-4.58, -0.88, 11.6], [-3.05, -1.76, 13.85], [-4.58, -0.91, 16.08], [-4.58, -2.66, 17.29], [-3.01, -1.75, 18.36], [-6.1, 1.76, 7.06], [-4.58, 0.88, 9.29], [-6.1, -0.0, 10.45], [-6.1, 1.76, 11.6], [-4.58, 0.88, 13.85], [-6.1, 1.79, 16.13], [-6.1, -0.01, 17.2], [-4.58, 0.83, 18.36], [-3.05, 1.76, 7.06], [-1.52, 0.88, 9.29], [-3.05, -0.0, 10.45], [-3.05, 1.76, 11.6], [-1.53, 0.88, 13.85], [-3.07, 1.77, 16.08], [-3.05, -0.01, 17.2], [-1.56, 0.91, 18.35], [-4.57, 4.4, 7.06], [-3.05, 3.52, 9.29], [-4.58, 2.64, 10.45], [-4.58, 4.4, 11.6], [-3.05, 3.52, 13.85], [-4.6, 4.39, 16.13], [-4.59, 2.65, 17.29], [-3.04, 3.56, 18.38], [-6.1, -3.53, 7.06], [-6.1, 3.52, 9.29], [-7.63, 2.64, 10.45], [-6.1, -3.52, 11.6], [-6.1, 3.52, 13.85], [-6.08, -3.55, 16.13], [-7.61, 2.64, 17.29], [-6.1, 3.52, 18.61], [-1.52, 4.4, 7.06], [-6.1, -1.76, 9.29], [-1.52, 2.64, 10.45], [-1.52, 4.4, 11.6], [-6.1, -1.76, 13.85], [-1.52, 4.4, 16.08], [-1.53, 2.64, 17.2], [-6.14, -1.77, 18.37], [-1.52, -0.88, 7.06], [-1.52, 6.17, 9.29], [-3.05, 5.29, 10.45], [-1.52, -0.88, 11.6], [-1.53, 6.17, 13.85], [-1.5, -0.87, 16.09], [-3.05, 5.29, 17.21], [-1.5, 6.14, 18.38], [-3.56, 2.65, 31.34], [-3.05, 0.0, 30.6], [-1.01, 1.77, 29.86], [-5.09, -1.76, 28.75], [-3.05, 0.0, 27.85], [-1.02, 1.76, 26.89], [-3.56, 2.64, 25.94], [-3.06, -0.0, 25.01], [-1.02, 1.75, 24.02], [-3.56, 2.68, 23.14], [-3.06, -0.0, 22.19], [-0.82, 1.91, 21.07], [-3.5, 2.21, 20.57], [-5.09, -1.75, 31.34], [-6.1, 3.53, 30.6], [-4.07, 5.29, 29.86], [-2.04, 7.05, 28.75], [-6.11, 3.53, 27.85], [-4.07, 5.29, 26.89], [-5.09, -1.76, 25.94], [-6.11, 3.52, 25.0], [-4.08, 5.29, 24.02], [-5.13, -1.78, 23.14], [-6.11, 3.52, 22.07], [-4.05, 5.03, 21.07], [-4.75, -1.49, 20.57], [-2.04, 7.06, 31.34], [-1.53, 4.41, 30.6], [-5.59, 0.88, 29.86], [-3.56, 2.65, 28.75], [-1.53, 4.41, 27.85], [-5.6, 0.88, 26.89], [-2.04, 7.05, 25.94], [-1.53, 4.4, 24.97], [-5.59, 0.88, 24.02], [-2.0, 7.02, 23.14], [-1.53, 4.4, 21.94], [-5.83, 0.98, 21.07], [-0.93, -0.73, 20.57]], "relaxed_positions_A": [[-4.57, -0.88, 7.06], [-3.05, -1.76, 9.29], [-4.58, -2.64, 10.45], [-4.58, -0.88, 11.6], [-3.05, -1.76, 13.85], [-4.57, -0.9, 16.11], [-4.57, -2.66, 17.31], [-3.01, -1.76, 18.41], [-6.1, 1.76, 7.06], [-4.58, 0.88, 9.29], [-6.1, -0.0, 10.45], [-6.1, 1.76, 11.6], [-4.58, 0.88, 13.85], [-6.1, 1.79, 16.14], [-6.09, -0.0, 17.22], [-4.58, 0.85, 18.4], [-3.05, 1.76, 7.06], [-1.52, 0.88, 9.29], [-3.05, -0.0, 10.45], [-3.05, 1.76, 11.6], [-1.53, 0.88, 13.85], [-3.06, 1.77, 16.11], [-3.04, -0.0, 17.26], [-1.55, 0.91, 18.41], [-4.57, 4.4, 7.06], [-3.05, 3.52, 9.29], [-4.58, 2.64, 10.45], [-4.58, 4.4, 11.6], [-3.05, 3.52, 13.85], [-4.59, 4.39, 16.15], [-4.58, 2.65, 17.31], [-3.03, 3.55, 18.41], [-6.1, -3.53, 7.06], [-6.1, 3.52, 9.29], [-7.63, 2.64, 10.45], [-6.1, -3.52, 11.6], [-6.1, 3.52, 13.85], [-6.08, -3.54, 16.15], [-7.61, 2.65, 17.31], [-6.09, 3.53, 18.62], [-1.52, 4.4, 7.06], [-6.1, -1.76, 9.29], [-1.52, 2.64, 10.45], [-1.52, 4.4, 11.6], [-6.1, -1.76, 13.85], [-1.52, 4.4, 16.1], [-1.52, 2.64, 17.23], [-6.13, -1.76, 18.4], [-1.52, -0.88, 7.06], [-1.52, 6.17, 9.29], [-3.05, 5.29, 10.45], [-1.52, -0.88, 11.6], [-1.53, 6.17, 13.85], [-1.5, -0.87, 16.11], [-3.04, 5.29, 17.22], [-1.5, 6.14, 18.4], [-3.55, 2.64, 31.38], [-3.04, -0.01, 30.64], [-1.0, 1.75, 29.9], [-5.07, -1.77, 28.79], [-3.04, -0.01, 27.89], [-1.0, 1.75, 26.93], [-3.55, 2.63, 25.98], [-3.04, -0.02, 25.02], [-1.0, 1.76, 24.08], [-3.55, 2.67, 23.2], [-3.04, -0.01, 22.16], [-0.85, 1.88, 21.16], [-3.52, 2.28, 20.63], [-5.07, -1.77, 31.38], [-6.09, 3.52, 30.64], [-4.05, 5.28, 29.9], [-2.02, 7.04, 28.79], [-6.09, 3.51, 27.89], [-4.06, 5.28, 26.93], [-5.07, -1.77, 25.98], [-6.1, 3.52, 25.05], [-4.06, 5.26, 24.08], [-5.11, -1.79, 23.19], [-6.1, 3.51, 22.14], [-4.04, 5.07, 21.16], [-4.79, -1.57, 20.63], [-2.02, 7.04, 31.38], [-1.51, 4.4, 30.64], [-5.58, 0.87, 29.9], [-3.55, 2.64, 28.79], [-1.51, 4.4, 27.89], [-5.58, 0.87, 26.93], [-2.02, 7.04, 25.98], [-1.52, 4.4, 25.01], [-5.59, 0.88, 24.09], [-2.01, 7.02, 23.21], [-1.51, 4.4, 21.97], [-5.77, 0.95, 21.14], [-0.79, -0.74, 20.64]], "largest_force_eV_per_A": 0.035}, "run_times": ["structure search with the learned potential PET-MAD and D3 (95 atoms): 108 s on 16 vCPUs (AMD EPYC).", "r²SCAN+rVV10 relaxation of a slab in our DFT code, 5 runs (39 to 95 atoms): 54 to 190 s each on 16 vCPUs (AMD EPYC, Intel Xeon).", "r²SCAN+rVV10 single point of a slab in our DFT code, 5 runs (39 to 95 atoms): 46 to 302 s each on 16 vCPUs (Intel Xeon)."]}